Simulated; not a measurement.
{"subject": "A step of wet etching: the Si–N bond of Si(NH₂)₂–NH in the ring Si(NH₂)₂NH(SiH₂NH)₃, attacked in water by F⁻, with 3 further water molecules", "context": "The cluster is a free molecule that stands for one site of silicon nitride, with no lattice to hold it. The etchant is met in ammonium fluoride and buffered HF. Clusters and etchants are crossed systematically, so this needn't be a workable etch, and one step's rate isn't a film's etch rate.", "cluster_smiles": "N[Si:1]1(N)N[SiH2]N[SiH2]N[SiH2][NH:2]1", "etchant_smiles": "[F-:3]", "numbered_atoms": "1 is the centre, 2 leaves it, and 3 or an atom like it attacks. Protons on N, O, S and halogens are free to move, so the names are of the starting forms.", "total_charge": -1, "method": {"search": "A learned potential (OrbMol-v2), with a correction for the solvent that we fitted to DFT, searched at random for the complexes, intermediates and saddles, with protons passing directly or by way of the other molecules. It kept only paths on which the named etchant breaks the named bond, though a water may bind the centre too, and which leave the cluster's other bonds whole. So an attack by another of the molecules, on another bond or on a capping group may be faster. Most of that search ran on a quicker network that we taught to copy the potential, which then refined the lowest. All structures are closed shells, so no path by way of radicals, or of the solid's own electrons and holes, was searched.", "structures_and_vibrations": "B3LYP-D4 in PySCF, in a C-PCM continuum of water with SMD's radii (but at least 2 Å for metals), then converged the lowest candidates, followed each saddle downhill to both its ends by relaxations in short steps, and gave the vibrations, by differences of its forces. Its basis is def2-SVP on H to F, and def2-TZVP on heavier atoms without the main groups' f functions, with diffuse functions on N, chalcogens and halogens. Every structure, vibration and energy here is from DFT or beyond. ", "energies": "Final energies are single points by PySCF, in the def2-TZVPD basis with density fitting, in SMD's continuum of water at 25 °C, with SMD18's radii for Br and I and at least 2 Å for each metal. Elements past Kr have def2's scalar-relativistic core potentials, and there is no other relativity, no spin–orbit coupling and no counterpoise correction. The second continuum is C-PCM, with 1.2 times the van der Waals radii (1.32 Å for H, and at least 2.4 Å for metals) and no surface tensions. The values in a vacuum are on the same structures. There most ions with two or more negative charges don't bind their last electrons, which only the basis holds in. CCSD(T) is a composite estimate of its basis limit in a vacuum, with ωB97M-V's solvation energy added: Hartree–Fock in quadruple zeta, MP2's correlation extrapolated from triple and quadruple zeta (both by PySCF), and Psi4's DLPNO-CCSD(T) less its local MP2 in triple zeta, with its normal cut-offs, but for a tight one on pairs and looser ones on triples. The bases are jun-cc-pV(n+d)Z for H, B to F and Al to Cl, cc-pwCVnZ for the d block, and aug-cc-pwCVnZ less its highest diffuse shell for the heavier p block, with core potentials from Cu on. The d block's outer cores and the heavier p block's d shells are correlated, and other cores are frozen. On 14 small reactions of ours, the local approximation was 0.014 eV (0.6% of their mean size) from canonical CCSD(T) on average, and at most 0.04 eV (3%), and bound every complex a little too weakly.", "charges_and_bond_orders": "Charges, Wiberg's bond orders (both in intrinsic atomic orbitals) and frontier levels are ωB97M-V's in SMD. Atoms are numbered by their lines in that point's own structure, and angles are in degrees.", "free_energies": "A free energy adds to each method's energy the zero-point and thermal terms of a rigid rotor and harmonic oscillator, with Grimme's free-rotor entropy for soft modes, at 1 mol/L. Each state is the lowest arrangement that was found for it, with no symmetry number or entropy of conformers, so values are for one bond. Changes of conformer and of hydrogen bonds, the moves of protons away from an intermediate's centre or within the reactants' and products' complexes, and a metal's uptake of water are all taken to be fast.", "barriers_and_rates": "The barrier is the largest rise in free energy along the path, from the separate reactants, their complex, or any intermediate that is reached before that rise's top. B3LYP-D4, with estimated thermal terms, judges which minima off the path are so reached. But where such a minimum seemed deep enough to raise the barrier, and its way in lay within about 30 kJ/mol of that top, ωB97M-V at 25 °C settles it for all methods. Every method's barrier is along the path that is lowest by ωB97M-V, which needn't be its own lowest. Rates are Eyring's, with no tunnelling or recrossing. The continuum is that of pure water at 25 °C at every temperature, which is a rough stand-in for a hot or concentrated bath, and its own entropy is counted in the energy. Bringing molecules together costs a gas's entropy here, so a barrier from the separate reactants probably grows too fast with temperature, by roughly 15 kJ/mol in 100 K, and these rates give no reliable activation energy."}, "known_errors": "These calculations missed their check against measurements, in every method. On 31 measured rates of molecules in water, ωB97M-V's barriers are 13 kJ/mol (17%) off on average, which is over a hundredfold in rate. It orders 49 of 53 clearly different pairs of molecules' rates rightly, but its differences are about as far off as the measured ones are large. Against 19 etch rates of Si, Ge and their compounds, each taken as one site's barrier, it's 27 kJ/mol (30%) off, and orders only 16 of 21 clear pairs rightly, so it doesn't predict selectivities. Its 22 activation energies are 30 kJ/mol (51%) too low on average. No molecule tested an oxidation, fluoride's attack on Si, or any bond of Si or Ge but Si–O, and nothing tested HfO₂, ZrO₂, a low-k film or any III–V compound but AlN. For Si–N bonds, ωB97M-V's barriers are 38 kJ/mol (40%) too low on average against six etch rates of silicon nitride, and they wrongly make it faster than silica in dilute HF. In our own tests, three new searches in place of the one, with an earlier and less thorough way of following them up, moved 102 barriers by 4 kJ/mol (6%) on average, 13 of them by over 10, and by at most 26. Converging and vibrating the structures again in a triple-zeta basis on every atom moved 21 smaller cases' barriers by 1.2 kJ/mol (1.4%) on average, and by at most 4. The forces leave out the grid's response. Adding it, on a finer grid, moved 34 structures' free energies by 0.3 kJ/mol on average (0.4% of a typical barrier), and by at most 3.", "separate_reactants": {"about": "The zero of every level is the cluster alone at 1 mol/L, and the etchant together with its waters at 1 mol/L, each in the continuum.", "cluster": {"centre": "Si2", "centre's_charge": 1.73, "centre's_neighbours": [{"atoms": "Si2–N10", "group": "NH(Si), which leaves", "length_ang": 1.729, "bond_order": 0.75, "charge": -1.2, "hydrogen_bonds_accepted": 0}, {"atoms": "Si2–N1", "group": "NH₂", "length_ang": 1.718, "bond_order": 0.79, "charge": -1.05, "hydrogen_bonds_accepted": 0, "angle_from_the_leaving_atom": 104}, {"atoms": "Si2–N3", "group": "NH₂", "length_ang": 1.721, "bond_order": 0.82, "charge": -1.05, "hydrogen_bonds_accepted": 0, "angle_from_the_leaving_atom": 105}, {"atoms": "Si2–N4", "group": "NH(Si)", "length_ang": 1.73, "bond_order": 0.75, "charge": -1.19, "hydrogen_bonds_accepted": 0, "angle_from_the_leaving_atom": 118}], "highest_filled_eV": -9.228, "lowest_empty_eV": 0.846, "imaginary_modes_counted_as_real_per_cm": ["16i"]}, "etchant_with_its_waters": {"molecules": "F⁻ + 3 H₂O", "highest_filled_eV": -11.043, "imaginary_modes_counted_as_real_per_cm": ["44i"]}}, "mechanism": "associative: the centre takes a new group, and the bond breaks afterwards", "lowest_path_found": [{"point": "the reactants' complex", "molecules": "Si₄H₁₄N₆ + F⁻ + 3 H₂O", "free_energy_at_25_C_kJ_per_mol": {"ωB97M-V": 25.2, "PBE0-D3(BJ)": 19.1, "r²SCAN-D4": 18.9, "LC-ωPBE-D3(BJ)": 25.5, "ωB97M-V in C-PCM": 32.8}, "energy_without_thermal_terms_by_ωB97M-V_kJ_per_mol": -48.2, "centre": "Si2", "centre's_charge": 1.74, "centre's_neighbours": [{"atoms": "Si2–N10", "group": "NH(Si), which leaves", "length_ang": 1.717, "bond_order": 0.79, "charge": -1.2, "hydrogen_bonds_accepted": 0}, {"atoms": "Si2–N1", "group": "NH₂", "length_ang": 1.735, "bond_order": 0.76, "charge": -1.02, "hydrogen_bonds_accepted": 1, "angle_from_the_leaving_atom": 113}, {"atoms": "Si2–N3", "group": "NH₂", "length_ang": 1.731, "bond_order": 0.79, "charge": -1.01, "hydrogen_bonds_accepted": 1, "angle_from_the_leaving_atom": 108}, {"atoms": "Si2–N4", "group": "NH(Si)", "length_ang": 1.731, "bond_order": 0.74, "charge": -1.19, "hydrogen_bonds_accepted": 0, "angle_from_the_leaving_atom": 107}]}, {"point": "saddle 1", "what": "Between the two ends of its descents, Si2–F11 forms.", "unstable_mode_per_cm": "142i", "that_mode_mostly_changes": ["Si2–F11"], "free_energy_at_25_C_kJ_per_mol": {"ωB97M-V": 71.5, "PBE0-D3(BJ)": 72.0, "r²SCAN-D4": 66.1, "LC-ωPBE-D3(BJ)": 76.4, "ωB97M-V in C-PCM": 75.2}, "energy_without_thermal_terms_by_ωB97M-V_kJ_per_mol": -13.2, "centre": "Si2", "centre's_charge": 1.73, "centre's_neighbours": [{"atoms": "Si2–N10", "group": "NH(Si), which leaves", "length_ang": 1.729, "bond_order": 0.76, "charge": -1.18, "hydrogen_bonds_accepted": 0}, {"atoms": "Si2–N1", "group": "NH₂", "length_ang": 1.755, "bond_order": 0.74, "charge": -0.99, "hydrogen_bonds_accepted": 1, "angle_from_the_leaving_atom": 115}, {"atoms": "Si2–N3", "group": "NH₂", "length_ang": 1.749, "bond_order": 0.75, "charge": -1.0, "hydrogen_bonds_accepted": 1, "angle_from_the_leaving_atom": 115}, {"atoms": "Si2–N4", "group": "NH(Si)", "length_ang": 1.775, "bond_order": 0.68, "charge": -1.18, "hydrogen_bonds_accepted": 0, "angle_from_the_leaving_atom": 102}, {"atoms": "Si2–F11", "group": "F", "length_ang": 2.292, "bond_order": 0.18, "charge": -0.74, "hydrogen_bonds_accepted": 1, "angle_from_the_leaving_atom": 80}]}, {"point": "intermediate 1", "what": "an adduct", "molecules": "Si₄H₁₄N₆F⁻ + 3 H₂O", "free_energy_at_25_C_kJ_per_mol": {"ωB97M-V": 32.8, "PBE0-D3(BJ)": 41.2, "r²SCAN-D4": 28.4, "LC-ωPBE-D3(BJ)": 43.4, "ωB97M-V in C-PCM": 36.6}, "energy_without_thermal_terms_by_ωB97M-V_kJ_per_mol": -47.5, "centre": "Si2", "centre's_charge": 1.72, "centre's_neighbours": [{"atoms": "Si2–N10", "group": "NH(Si), which leaves", "length_ang": 1.742, "bond_order": 0.74, "charge": -1.18, "hydrogen_bonds_accepted": 0}, {"atoms": "Si2–N1", "group": "NH₂", "length_ang": 1.767, "bond_order": 0.71, "charge": -0.99, "hydrogen_bonds_accepted": 1, "angle_from_the_leaving_atom": 118}, {"atoms": "Si2–N3", "group": "NH₂", "length_ang": 1.808, "bond_order": 0.66, "charge": -1.0, "hydrogen_bonds_accepted": 1, "angle_from_the_leaving_atom": 96}, {"atoms": "Si2–N4", "group": "NH(Si)", "length_ang": 1.745, "bond_order": 0.74, "charge": -1.18, "hydrogen_bonds_accepted": 0, "angle_from_the_leaving_atom": 120}, {"atoms": "Si2–F11", "group": "F", "length_ang": 2.001, "bond_order": 0.26, "charge": -0.61, "hydrogen_bonds_accepted": 1, "angle_from_the_leaving_atom": 82}]}, {"point": "saddle 2", "what": "Between the two ends of its descents, H31 moves from O13 to N4.", "unstable_mode_per_cm": "1100i", "that_mode_mostly_changes": ["O13–H31", "N4–H31"], "free_energy_at_25_C_kJ_per_mol": {"ωB97M-V": 88.7, "PBE0-D3(BJ)": 84.3, "r²SCAN-D4": 73.0, "LC-ωPBE-D3(BJ)": 92.2, "ωB97M-V in C-PCM": 86.0}, "energy_without_thermal_terms_by_ωB97M-V_kJ_per_mol": 14.6, "centre": "Si2", "centre's_charge": 1.73, "centre's_neighbours": [{"atoms": "Si2–N10", "group": "NH(Si), which leaves", "length_ang": 1.761, "bond_order": 0.69, "charge": -1.17, "hydrogen_bonds_accepted": 0}, {"atoms": "Si2–N1", "group": "NH₂", "length_ang": 1.767, "bond_order": 0.72, "charge": -1.0, "hydrogen_bonds_accepted": 1, "angle_from_the_leaving_atom": 116}, {"atoms": "Si2–N3", "group": "NH₂", "length_ang": 1.738, "bond_order": 0.78, "charge": -1.03, "hydrogen_bonds_accepted": 0, "angle_from_the_leaving_atom": 119}, {"atoms": "Si2–N4", "group": "NH(Si)", "length_ang": 1.962, "bond_order": 0.47, "charge": -1.07, "hydrogen_bonds_accepted": 1, "angle_from_the_leaving_atom": 91}, {"atoms": "Si2–F11", "group": "F", "length_ang": 1.757, "bond_order": 0.44, "charge": -0.68, "hydrogen_bonds_accepted": 0, "angle_from_the_leaving_atom": 91}], "other_changing_bonds": [{"atoms": "N4–H31", "length_ang": 1.292, "bond_order": 0.44}, {"atoms": "O13–H31", "length_ang": 1.238, "bond_order": 0.41}]}, {"point": "intermediate 2", "what": "an adduct", "molecules": "Si₄H₁₅N₆F + OH⁻ + 2 H₂O", "free_energy_at_25_C_kJ_per_mol": {"ωB97M-V": 82.3, "PBE0-D3(BJ)": 82.4, "r²SCAN-D4": 72.7, "LC-ωPBE-D3(BJ)": 86.7, "ωB97M-V in C-PCM": 82.2}, "energy_without_thermal_terms_by_ωB97M-V_kJ_per_mol": 0.0, "note": "It's the same molecule as intermediate 3, but for its conformer and any protons away from the centre, with a like group named as the one that leaves. So no saddle need be crossed between them.", "centre": "Si2", "centre's_charge": 1.75, "centre's_neighbours": [{"atoms": "Si2–N10", "group": "NH(Si), which leaves", "length_ang": 1.75, "bond_order": 0.71, "charge": -1.18, "hydrogen_bonds_accepted": 0}, {"atoms": "Si2–N1", "group": "NH₂", "length_ang": 1.756, "bond_order": 0.74, "charge": -1.01, "hydrogen_bonds_accepted": 1, "angle_from_the_leaving_atom": 114}, {"atoms": "Si2–N3", "group": "NH₂", "length_ang": 1.729, "bond_order": 0.79, "charge": -1.03, "hydrogen_bonds_accepted": 0, "angle_from_the_leaving_atom": 121}, {"atoms": "Si2–N4", "group": "NH₂(Si)", "length_ang": 2.064, "bond_order": 0.38, "charge": -0.97, "hydrogen_bonds_accepted": 0, "angle_from_the_leaving_atom": 88}, {"atoms": "Si2–F11", "group": "F", "length_ang": 1.726, "bond_order": 0.47, "charge": -0.66, "hydrogen_bonds_accepted": 0, "angle_from_the_leaving_atom": 92}]}, {"point": "intermediate 3", "what": "an adduct", "molecules": "Si₄H₁₅N₆F + OH⁻ + 2 H₂O", "free_energy_at_25_C_kJ_per_mol": {"ωB97M-V": 82.6, "PBE0-D3(BJ)": 82.7, "r²SCAN-D4": 73.0, "LC-ωPBE-D3(BJ)": 87.0, "ωB97M-V in C-PCM": 82.6}, "energy_without_thermal_terms_by_ωB97M-V_kJ_per_mol": 0.0, "note": "It's the same molecule as intermediate 2, but for its conformer and any protons away from the centre, with a like group named as the one that leaves. So no saddle need be crossed between them.", "centre": "Si2", "centre's_charge": 1.75, "centre's_neighbours": [{"atoms": "Si2–N10", "group": "NH₂(Si), which leaves", "length_ang": 2.064, "bond_order": 0.38, "charge": -0.97, "hydrogen_bonds_accepted": 0}, {"atoms": "Si2–N1", "group": "NH₂", "length_ang": 1.729, "bond_order": 0.79, "charge": -1.03, "hydrogen_bonds_accepted": 0, "angle_from_the_leaving_atom": 88}, {"atoms": "Si2–N3", "group": "NH₂", "length_ang": 1.756, "bond_order": 0.74, "charge": -1.01, "hydrogen_bonds_accepted": 1, "angle_from_the_leaving_atom": 88}, {"atoms": "Si2–N4", "group": "NH(Si)", "length_ang": 1.75, "bond_order": 0.71, "charge": -1.18, "hydrogen_bonds_accepted": 0, "angle_from_the_leaving_atom": 88}, {"atoms": "Si2–F11", "group": "F", "length_ang": 1.726, "bond_order": 0.47, "charge": -0.66, "hydrogen_bonds_accepted": 0, "angle_from_the_leaving_atom": 179}]}, {"point": "saddle 3", "what": "Between the two ends of its descents, Si2–N10 breaks.", "unstable_mode_per_cm": "97i", "that_mode_mostly_changes": ["Si2–N10"], "free_energy_at_25_C_kJ_per_mol": {"ωB97M-V": 83.5, "PBE0-D3(BJ)": 85.4, "r²SCAN-D4": 74.8, "LC-ωPBE-D3(BJ)": 92.6, "ωB97M-V in C-PCM": 84.2}, "energy_without_thermal_terms_by_ωB97M-V_kJ_per_mol": 9.3, "centre": "Si2", "centre's_charge": 1.8, "centre's_neighbours": [{"atoms": "Si2–N10", "group": "NH₂(Si), which leaves", "length_ang": 2.572, "bond_order": 0.16, "charge": -1.01, "hydrogen_bonds_accepted": 0}, {"atoms": "Si2–N1", "group": "NH₂", "length_ang": 1.711, "bond_order": 0.81, "charge": -1.04, "hydrogen_bonds_accepted": 0, "angle_from_the_leaving_atom": 83}, {"atoms": "Si2–N3", "group": "NH₂", "length_ang": 1.736, "bond_order": 0.77, "charge": -1.01, "hydrogen_bonds_accepted": 1, "angle_from_the_leaving_atom": 81}, {"atoms": "Si2–N4", "group": "NH(Si)", "length_ang": 1.724, "bond_order": 0.75, "charge": -1.19, "hydrogen_bonds_accepted": 0, "angle_from_the_leaving_atom": 82}, {"atoms": "Si2–F11", "group": "F", "length_ang": 1.667, "bond_order": 0.55, "charge": -0.63, "hydrogen_bonds_accepted": 0, "angle_from_the_leaving_atom": 179}]}, {"point": "the products' complex", "molecules": "Si₄H₁₆N₆OF⁻ + 2 H₂O", "free_energy_at_25_C_kJ_per_mol": {"ωB97M-V": 6.1, "PBE0-D3(BJ)": 10.2, "r²SCAN-D4": -7.0, "LC-ωPBE-D3(BJ)": 17.3, "ωB97M-V in C-PCM": 8.1}, "energy_without_thermal_terms_by_ωB97M-V_kJ_per_mol": -74.5, "centre": "Si2", "centre's_charge": 1.76, "centre's_neighbours": [{"atoms": "Si2–N10", "group": "NH₂(Si), which leaves", "length_ang": 5.635, "bond_order": 0, "charge": -1.03, "hydrogen_bonds_accepted": 1}, {"atoms": "Si2–N1", "group": "NH₃", "length_ang": 2.116, "bond_order": 0.33, "charge": -0.77, "hydrogen_bonds_accepted": 0}, {"atoms": "Si2–N3", "group": "NH₂", "length_ang": 1.743, "bond_order": 0.77, "charge": -1.05, "hydrogen_bonds_accepted": 0}, {"atoms": "Si2–N4", "group": "NH(Si)", "length_ang": 1.761, "bond_order": 0.69, "charge": -1.19, "hydrogen_bonds_accepted": 0}, {"atoms": "Si2–F11", "group": "F", "length_ang": 1.738, "bond_order": 0.46, "charge": -0.66, "hydrogen_bonds_accepted": 0}, {"atoms": "Si2–O12", "group": "O", "length_ang": 1.619, "bond_order": 0.86, "charge": -1.05, "hydrogen_bonds_accepted": 3}]}], "barrier": {"at_25_C_kJ_per_mol": {"ωB97M-V": 88.7, "PBE0-D3(BJ)": 85.4, "r²SCAN-D4": 74.8, "LC-ωPBE-D3(BJ)": 92.6, "ωB97M-V in C-PCM": 86.0}, "range_over_the_methods_kJ_per_mol": 17.8, "that_range_as_percent_of_ωB97M-V's_barrier": 20, "by_ωB97M-V_it_runs": "from the separate reactants to saddle 2", "its_parts_by_ωB97M-V_kJ_per_mol": {"energy_in_a_vacuum": -42.3, "the_continuum": 56.9, "zero_point_energy": 7.9, "thermal_enthalpy": -7.2, "minus_T_times_entropy": 73.5}, "the_same_rise_by_the_structures'_B3LYP-D4_kJ_per_mol": 101.7}, "rates": [{"celsius": 25, "barrier_by_ωB97M-V_kJ_per_mol": 88.7, "log10_of_the_rate_per_second_with_1_mol_per_L_of_etchant": {"ωB97M-V": -2.8, "PBE0-D3(BJ)": -2.2, "r²SCAN-D4": -0.3, "LC-ωPBE-D3(BJ)": -3.4, "ωB97M-V in C-PCM": -2.3}, "log10_of_the_dilute_rate_constant_from_the_separate_reactants_by_ωB97M-V_L_per_mol_s": -2.8}, {"celsius": 80, "barrier_by_ωB97M-V_kJ_per_mol": 101.8, "log10_of_the_rate_per_second_with_1_mol_per_L_of_etchant": {"ωB97M-V": -2.2, "PBE0-D3(BJ)": -1.6, "r²SCAN-D4": 0.0, "LC-ωPBE-D3(BJ)": -2.7, "ωB97M-V in C-PCM": -1.8}}], "another_path": {"mechanism": "associative: the centre takes a new group, and the bond breaks afterwards", "points": ["the reactants' complex", "saddle 1", "intermediate 1", {"point": "saddle 4", "what": "Between the two ends of its descents, H29 moves from O12 to N10.", "unstable_mode_per_cm": "761i", "that_mode_mostly_changes": ["O12–H29", "N10–H29"], "free_energy_at_25_C_kJ_per_mol": {"ωB97M-V": 91.8, "PBE0-D3(BJ)": 83.6, "r²SCAN-D4": 76.2, "LC-ωPBE-D3(BJ)": 90.0, "ωB97M-V in C-PCM": 98.2}, "energy_without_thermal_terms_by_ωB97M-V_kJ_per_mol": 15.8, "centre": "Si2", "centre's_charge": 1.75, "centre's_neighbours": [{"atoms": "Si2–N10", "group": "NH₂(Si), which leaves", "length_ang": 1.977, "bond_order": 0.46, "charge": -1.03, "hydrogen_bonds_accepted": 0}, {"atoms": "Si2–N1", "group": "NH₂", "length_ang": 1.76, "bond_order": 0.74, "charge": -1.0, "hydrogen_bonds_accepted": 1, "angle_from_the_leaving_atom": 88}, {"atoms": "Si2–N3", "group": "NH₂", "length_ang": 1.759, "bond_order": 0.73, "charge": -1.0, "hydrogen_bonds_accepted": 1, "angle_from_the_leaving_atom": 91}, {"atoms": "Si2–N4", "group": "NH(Si)", "length_ang": 1.755, "bond_order": 0.72, "charge": -1.18, "hydrogen_bonds_accepted": 0, "angle_from_the_leaving_atom": 93}, {"atoms": "Si2–F11", "group": "F", "length_ang": 1.76, "bond_order": 0.45, "charge": -0.68, "hydrogen_bonds_accepted": 0, "angle_from_the_leaving_atom": 177}], "other_changing_bonds": [{"atoms": "N10–H29", "length_ang": 1.208, "bond_order": 0.52}, {"atoms": "O12–H29", "length_ang": 1.338, "bond_order": 0.34}]}, "intermediate 3", "saddle 3", "the products' complex"], "barrier_at_25_C_kJ_per_mol": {"ωB97M-V": 91.8, "PBE0-D3(BJ)": 85.4, "r²SCAN-D4": 76.2, "LC-ωPBE-D3(BJ)": 92.6, "ωB97M-V in C-PCM": 98.2}}, "net_reaction": {"about": "That bond's reaction with the neutral reagent, between separate molecules in the continuum with no explicit water, each at 1 mol/L but for water, which is pure. Against eight measured equilibria, ωB97M-V's net reactions are 28 kJ/mol (109%) too favourable for the four in which HF replaces a borate's OH, and 6 (47%) off on average for the rest. Against the NBS tables (Wagman et al., J. Phys. Chem. Ref. Data 11, Suppl. 2, 1982), ωB97M-V in SMD hydrates a lone HF 14 kJ/mol (43%) too weakly, and a water 4 kJ/mol (16%) too strongly, which by itself makes the side with HF too high.", "smiles": "F + N[Si]1(N)N[SiH2]N[SiH2]N[SiH2]N1 >> N[SiH2]N[SiH2]N[SiH2]N[Si](N)(N)F", "free_energy_at_25_C_kJ_per_mol": {"ωB97M-V": -56.2, "PBE0-D3(BJ)": -57.0, "r²SCAN-D4": -62.8, "LC-ωPBE-D3(BJ)": -52.8, "CCSD(T)": -51.5, "ωB97M-V in C-PCM": -56.1}, "energy_without_thermal_terms_by_ωB97M-V_kJ_per_mol": -95.2}, "other_saddles_or_held_points": {"about": "These are the structures' own B3LYP-D4 energies, with no thermal terms, above the reactants' complex. None is on the paths above.", "list": [{"between": ["an adduct", "an adduct"], "is_a_saddle": true, "energy_kJ_per_mol": 51.5, "changing_bonds_ang": ["N–H 1.21", "O–H 1.32"]}, {"between": ["an adduct", "an adduct"], "is_a_saddle": true, "energy_kJ_per_mol": 66.5, "changing_bonds_ang": ["N–H 1.34", "O–H 1.18"]}, {"between": ["an adduct", "an adduct"], "is_a_saddle": true, "energy_kJ_per_mol": 82.0, "changing_bonds_ang": ["Si–F 2.57"]}, {"between": ["an adduct", "an adduct"], "is_a_saddle": true, "energy_kJ_per_mol": 86.0, "changing_bonds_ang": ["Si–F 2.55"]}, {"between": ["the products' complex", "an adduct"], "is_a_saddle": true, "energy_kJ_per_mol": 86.7, "changing_bonds_ang": ["Si–N 2.46"]}, {"between": ["the reactants' complex", "an adduct"], "is_a_saddle": true, "energy_kJ_per_mol": 86.7, "changing_bonds_ang": ["Si–O 2.57"]}, {"between": ["an adduct", "an adduct"], "is_a_saddle": true, "energy_kJ_per_mol": 88.1, "changing_bonds_ang": ["N–H 1.26", "O–H 1.26"]}, {"between": ["an adduct", "an adduct"], "is_a_saddle": true, "energy_kJ_per_mol": 90.0, "changing_bonds_ang": ["Si–F 2.34"]}]}, "starts_in_the_search": 10154, "series": ["Si(NH₂)₂ in a ring of NH and SiH₂, in which what changes is the ring's size", "Si(NH₂)₂–NH in the ring Si(NH₂)₂NH(SiH₂NH)₃ with each etchant"], "structures_ang": {"the separate cluster": ["N -0.972 -1.980 0.207", "Si -0.167 -1.132 -1.052", "N -0.027 -1.756 -2.649", "N -1.067 0.334 -1.237", "Si -1.996 1.265 -0.127", "N -0.983 2.306 0.817", "Si 0.700 2.142 1.166", "N 1.131 0.615 1.847", "Si 2.006 -0.684 1.114", "N 1.463 -1.007 -0.489", "H -1.987 -2.053 0.215", "H -0.551 -2.823 0.591", "H -0.854 -1.800 -3.241", "H 0.571 -2.563 -2.821", "H -0.847 0.830 -2.103", "H -2.775 0.340 0.734", "H -2.960 2.115 -0.875", "H -1.451 3.082 1.290", "H 1.017 3.260 2.091", "H 1.539 2.259 -0.052", "H 0.733 0.406 2.765", "H 3.460 -0.399 0.984", "H 1.839 -1.835 2.038", "H 2.175 -0.924 -1.214"], "the reactants' complex": ["N 1.777 -0.754 0.086", "Si 0.853 0.549 0.762", "N 1.940 1.897 0.794", "N 0.214 0.035 2.287", "Si 0.362 -1.503 3.051", "N -0.361 -2.727 2.068", "Si -1.875 -2.601 1.234", "N -1.900 -1.557 -0.142", "Si -2.013 0.173 -0.151", "N -0.492 0.986 -0.211", "F 0.234 1.758 -2.964", "O -2.143 2.535 -3.612", "O 2.441 2.754 -1.916", "O 1.219 -0.693 -2.761", "H 2.786 -0.750 0.240", "H 1.425 -1.701 0.229", "H 1.544 2.777 1.127", "H 2.834 1.750 1.265", "H -0.318 0.732 2.810", "H -0.311 -1.352 4.368", "H 1.766 -1.929 3.277", "H 0.161 -3.596 1.948", "H -2.872 -2.040 2.178", "H -2.241 -3.971 0.805", "H -1.509 -1.961 -0.997", "H -2.763 0.517 1.079", "H -2.772 0.625 -1.344", "H -0.262 1.379 -1.135", "H -2.730 2.072 -2.995", "H -1.226 2.230 -3.357", "H 2.335 2.455 -0.981", "H 1.618 2.419 -2.356", "H 1.447 -0.720 -1.801", "H 0.830 0.209 -2.885"], "saddle 1": ["N -1.252 -0.216 2.275", "Si 0.043 0.001 1.111", "N 1.496 0.870 1.549", "N -0.735 1.203 0.062", "Si -0.213 2.666 -0.651", "N 0.719 2.357 -2.093", "Si 0.290 1.131 -3.253", "N 0.686 -0.467 -2.754", "Si -0.191 -1.452 -1.625", "N 0.272 -1.322 0.021", "F 1.003 -1.531 2.519", "O 3.137 1.202 -0.704", "O -0.460 -3.676 2.571", "O -2.773 -2.366 1.430", "H -0.957 -0.614 3.165", "H -1.809 0.620 2.448", "H 1.350 1.839 1.834", "H 2.032 0.396 2.273", "H -1.736 1.044 -0.055", "H 0.651 3.482 0.240", "H -1.435 3.457 -0.964", "H 1.218 3.163 -2.476", "H 1.016 1.466 -4.501", "H -1.177 1.139 -3.486", "H 1.676 -0.709 -2.845", "H -1.614 -1.094 -1.843", "H 0.022 -2.878 -1.985", "H 0.694 -2.149 0.436", "H 2.618 1.031 0.131", "H 2.451 1.571 -1.296", "H -1.300 -3.359 2.182", "H 0.121 -2.862 2.566", "H -3.552 -2.408 2.004", "H -2.288 -1.532 1.712"], "intermediate 1": ["N 1.884 -0.771 -0.603", "Si 0.158 -0.632 -0.956", "N 0.071 -2.150 -1.934", "N -0.322 0.565 -2.130", "Si -0.391 2.267 -1.894", "N -1.578 2.885 -0.791", "Si -1.721 2.720 0.923", "N -2.230 1.196 1.559", "Si -1.394 -0.315 1.706", "N -0.971 -1.148 0.266", "F 0.267 0.973 0.233", "O 2.121 -2.250 1.692", "O 1.000 -4.150 -0.233", "O 2.269 1.559 1.893", "H 2.411 -1.333 -1.272", "H 2.381 0.105 -0.456", "H -0.875 -2.402 -2.226", "H 0.637 -2.133 -2.785", "H -0.603 0.215 -3.043", "H -0.773 2.841 -3.218", "H 0.937 2.831 -1.544", "H -2.412 3.258 -1.246", "H -2.798 3.674 1.312", "H -0.462 3.145 1.576", "H -3.234 1.131 1.729", "H -2.356 -1.211 2.415", "H -0.229 -0.145 2.613", "H -1.384 -2.070 0.141", "H 1.411 -1.958 2.282", "H 2.035 -1.655 0.880", "H 0.662 -3.452 -0.872", "H 1.375 -3.627 0.503", "H 2.594 0.694 2.185", "H 1.516 1.343 1.295"], "saddle 2": ["N 1.221 -1.111 -2.534", "Si 0.524 -1.411 -0.937", "N 1.226 -2.468 0.250", "N 1.511 0.134 -0.236", "Si 1.583 0.538 1.474", "N 0.035 0.823 2.158", "Si -1.059 -0.294 2.883", "N -2.399 -0.681 1.867", "Si -2.396 -1.202 0.208", "N -1.006 -0.611 -0.588", "F -0.326 -2.795 -1.608", "O -1.251 3.034 0.503", "O 0.584 2.253 -1.259", "O -0.186 1.100 -3.606", "H 1.211 -1.910 -3.166", "H 2.132 -0.659 -2.589", "H 1.126 -3.474 0.162", "H 2.022 -2.218 0.827", "H 2.477 0.080 -0.581", "H 2.402 1.775 1.578", "H 2.253 -0.531 2.254", "H -0.418 1.676 1.801", "H -0.227 -1.472 3.245", "H -1.659 0.255 4.127", "H -3.312 -0.644 2.324", "H -3.667 -0.684 -0.378", "H -2.435 -2.681 0.095", "H -0.920 0.398 -0.477", "H -0.553 2.796 -0.178", "H -1.145 3.985 0.650", "H 1.065 1.213 -0.788", "H 1.315 2.885 -1.326", "H 0.034 1.659 -2.817", "H 0.238 0.242 -3.338"], "intermediate 2": ["N 1.248 -1.326 -2.457", "Si 0.467 -1.458 -0.890", "N 1.132 -2.334 0.444", "N 1.568 0.178 -0.280", "Si 1.568 0.672 1.442", "N 0.007 0.732 2.126", "Si -0.931 -0.509 2.869", "N -2.174 -1.086 1.820", "Si -2.422 -0.841 0.117", "N -0.976 -0.483 -0.715", "F -0.440 -2.845 -1.371", "O -1.298 2.935 0.625", "O 0.232 2.387 -1.392", "O 0.114 1.022 -3.675", "H 1.157 -2.148 -3.051", "H 2.212 -1.001 -2.497", "H 0.956 -3.331 0.521", "H 1.965 -2.066 0.955", "H 2.540 0.070 -0.593", "H 2.176 2.023 1.478", "H 2.425 -0.289 2.166", "H -0.532 1.550 1.798", "H 0.021 -1.562 3.301", "H -1.600 0.005 4.098", "H -2.949 -1.550 2.299", "H -3.342 0.307 -0.125", "H -3.106 -2.061 -0.386", "H -0.824 0.520 -0.816", "H -0.688 2.757 -0.182", "H -1.147 3.862 0.858", "H 1.182 1.005 -0.811", "H 0.859 3.118 -1.488", "H 0.137 1.592 -2.846", "H 0.462 0.157 -3.344"], "intermediate 3": ["N -1.031 -0.630 -2.336", "Si -1.348 0.473 -1.044", "N -2.944 0.743 -0.362", "N -0.053 1.289 -0.198", "Si 1.356 2.013 -0.832", "N 2.371 0.883 -1.676", "Si 2.535 -0.826 -1.500", "N 1.758 -1.399 -0.073", "Si 0.271 -2.212 0.118", "N -1.128 -1.103 0.270", "F -1.524 1.768 -2.171", "O -0.498 0.103 2.729", "O 2.082 -0.002 2.522", "O -2.472 1.828 2.262", "H -1.143 -0.319 -3.296", "H -1.092 -1.639 -2.265", "H -3.482 -0.060 -0.044", "H -3.552 1.341 -0.921", "H 2.414 -0.483 3.293", "H 2.077 2.612 0.327", "H 1.076 3.116 -1.788", "H 3.065 1.313 -2.292", "H 1.967 -1.597 -2.634", "H 3.994 -1.125 -1.457", "H 2.080 -0.964 0.807", "H 0.298 -3.005 1.370", "H 0.000 -3.094 -1.035", "H -1.991 -1.660 0.281", "H -0.754 -0.484 3.455", "H -2.690 1.549 1.338", "H 0.058 1.011 0.777", "H -1.047 -0.675 1.232", "H 1.062 0.031 2.642", "H -1.720 1.204 2.500"], "saddle 3": ["N -1.161 -0.519 -2.414", "Si -1.436 0.668 -1.213", "N -2.967 0.725 -0.395", "N -0.150 1.310 -0.262", "Si 1.350 1.982 -0.746", "N 2.359 0.852 -1.587", "Si 2.468 -0.868 -1.474", "N 1.724 -1.458 -0.042", "Si 0.273 -2.351 0.152", "N -1.122 -1.321 0.387", "F -1.662 1.940 -2.267", "O -0.353 0.385 2.695", "O 2.193 -0.005 2.505", "O -2.515 1.855 2.214", "H -0.951 -0.223 -3.364", "H -0.852 -1.467 -2.237", "H -3.382 -0.158 -0.107", "H -3.675 1.269 -0.890", "H 2.448 -0.521 3.283", "H 1.993 2.483 0.499", "H 1.182 3.140 -1.664", "H 3.065 1.282 -2.190", "H 1.815 -1.575 -2.606", "H 3.917 -1.207 -1.528", "H 2.056 -1.027 0.836", "H 0.437 -3.275 1.307", "H 0.015 -3.145 -1.074", "H -2.000 -1.846 0.435", "H -0.632 -0.197 3.416", "H -2.731 1.538 1.304", "H -0.169 1.028 0.722", "H -1.028 -0.770 1.260", "H 1.180 0.151 2.606", "H -1.688 1.326 2.438"], "the products' complex": ["N -0.342 0.053 -3.009", "Si 1.173 -0.259 -1.566", "N 2.054 -1.051 -2.845", "N 1.233 1.491 -1.387", "Si 2.104 2.392 -0.215", "N 1.633 2.063 1.425", "Si -0.006 1.856 1.921", "N -0.572 0.239 1.768", "Si -1.610 -0.695 2.753", "N -3.149 -0.952 1.982", "F 2.524 -0.434 -0.487", "O 0.106 -1.094 -0.680", "O 0.876 -3.097 0.753", "O -2.483 -1.395 -0.850", "H -1.153 0.498 -2.573", "H -0.669 -0.844 -3.373", "H 1.805 -0.954 -3.824", "H -2.755 -1.278 0.088", "H 3.059 -1.163 -2.740", "H 3.577 2.212 -0.253", "H 1.811 3.817 -0.539", "H 2.347 1.632 2.013", "H -0.772 2.799 1.060", "H -0.198 2.253 3.339", "H -0.319 -0.211 0.858", "H -1.092 -2.072 2.975", "H -1.706 -0.001 4.066", "H -3.701 -1.746 2.311", "H 0.591 -2.287 0.195", "H 0.339 -3.048 1.557", "H -3.765 -0.142 1.886", "H 0.616 2.055 -1.966", "H -1.479 -1.263 -0.829", "H -0.080 0.627 -3.816"], "saddle 4": ["N 1.766 1.739 -0.549", "Si 0.065 1.309 -0.407", "N -0.875 1.778 1.005", "N -0.676 0.439 -1.739", "Si -0.649 -1.165 -2.331", "N -1.701 -2.175 -1.397", "Si -2.893 -1.686 -0.255", "N -2.071 -1.286 1.214", "Si -0.376 -1.433 1.476", "N 0.629 -0.359 0.492", "F -0.354 2.831 -1.187", "O 2.573 0.297 2.000", "O 1.017 2.197 3.092", "O 2.915 0.357 -2.680", "H 2.389 1.436 0.199", "H 1.946 2.719 -0.762", "H -1.446 2.610 0.863", "H -1.471 1.062 1.415", "H -1.098 1.088 -2.403", "H 0.707 -1.784 -2.275", "H -1.057 -1.114 -3.760", "H -1.582 -3.184 -1.508", "H -3.836 -2.817 -0.053", "H -3.672 -0.518 -0.738", "H -2.624 -0.956 2.006", "H -0.148 -1.077 2.895", "H 0.118 -2.805 1.216", "H 1.124 -0.921 -0.208", "H 1.541 -0.062 1.227", "H 2.786 -0.469 2.552", "H 0.309 2.130 2.400", "H 1.660 1.495 2.790", "H 2.510 -0.523 -2.668", "H 2.473 0.845 -1.923"]}, "run_times": ["search by a learned potential (OrbMol-v2) plus a model of solvation (34 atoms): 934 s on 32 vCPUs (Intel Xeon).", "convergence of saddles, with the descents to their ends, by B3LYP-D4 in C-PCM water, in PySCF, 11 runs (34 atoms): 395 to 1,839 s each on 16 vCPUs (AMD EPYC, Intel Xeon).", "relaxation of the lowest candidates by B3LYP-D4 in C-PCM water, in PySCF, 5 runs (34 atoms): 288 to 929 s each on 16 vCPUs (AMD EPYC, Intel Xeon).", "vibrations by B3LYP-D4 in C-PCM water, in PySCF, 9 runs (34 atoms): 822 to 1,373 s each on 32 vCPUs (AMD EPYC, Intel Xeon).", "def2-TZVPD single points in PySCF, in four functionals in SMD water, and in ωB97M-V also in C-PCM and a vacuum, 13 runs (34 atoms): 785 to 1,213 s each on 8 vCPUs (AMD EPYC, Intel Xeon).", "search by a learned potential (OrbMol-v2) plus a model of solvation, 3 runs (10 to 26 atoms): 130 to 298 s each on 16 vCPUs (AMD EPYC, Intel Xeon).", "relaxation of the lowest candidates by B3LYP-D4 in C-PCM water, in PySCF, 2 runs (24 to 26 atoms): 290 to 448 s each on 8 vCPUs (AMD EPYC).", "vibrations by B3LYP-D4 in C-PCM water, in PySCF, 2 runs (24 to 26 atoms): 806 to 965 s each on 16 vCPUs (AMD EPYC).", "relaxation of the lowest candidates by B3LYP-D4 in C-PCM water, in PySCF, 2 runs (2 to 10 atoms): 12 to 149 s each on 4 vCPUs (AMD EPYC, Intel Xeon).", "vibrations by B3LYP-D4 in C-PCM water, in PySCF, 2 runs (2 to 10 atoms): 7 to 75 s each on 4 vCPUs (AMD EPYC, Intel Xeon).", "search by a learned potential (OrbMol-v2) plus a model of solvation (2 atoms): 11 s on 4 vCPUs (AMD EPYC).", "def2-TZVPD single points in PySCF, in four functionals in SMD water, and in ωB97M-V also in C-PCM and a vacuum, 4 runs (2 to 26 atoms): 11 to 781 s each on 4 vCPUs (AMD EPYC, Intel Xeon)."]}